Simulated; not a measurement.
{"formula": "CaPdZnSi2", "space_group": "I-4m2", "property": "relaxed structure and formation energy", "method": {"name": "r²SCAN", "program": "dft", "known_error": "On alloys and other crystals with few anions or none in our tests, it missed measured formation enthalpies by 0.05 eV per atom and volumes by 1.5% on average. Its competing phases and elements may have used one too. Put on one zero, their energies agreed within 0.13 meV per atom in nine of ten, but about one magnetic run in fifty ended in another state."}, "notes": ["A learned potential took the relaxation's first steps, and DFT finished it. No distortion of lower symmetry was looked for, except any that an order of spins or orbitals brings, so the crystal may be unstable against one.", "The hull is built from a list of measured and predicted phases of these elements, in the same method. Most of those were relaxed by a learned potential and then loosely by DFT, which in a few left the potential's cell as it was.", "In our tests the cohesive energies of 22 transition metals missed by 0.4 eV per atom on average, and a compound carries its elements' errors in proportion.", "The states at the Fermi level are averaged over about 0.1 eV.", "Our list of phases has no other structure of this formula, so none was compared."], "values": {"formation_energy_eV_per_atom": -0.614, "energy_above_hull_meV_per_atom": 0, "cohesive_energy_eV_per_atom": 4.01, "band_gap_eV": 0.0, "states_at_fermi_level_per_eV_per_atom": 0.27, "unenhanced_sommerfeld_coefficient_mJ_per_K2_per_mol_of_atoms": 0.63, "density_g_per_cm3": 5.14, "volume_Å3_per_atom": 17.33, "magnetic_order": "none", "dimensions_of_bonding": 3, "is_polar": false, "nearest_neighbours_Å": {"Si–Si": 2.34, "Pd–Si": 2.48, "Zn–Si": 2.48, "Ca–Si": 3.13}, "neighbours": {"Ca": "8 Si at 3.13 Å, 4 Pd at 3.29 Å and 4 Zn at 3.29 Å", "Pd": "4 Si at 2.48 Å, 4 Zn at 2.91 Å and 4 Ca at 3.29 Å", "Zn": "4 Si at 2.48 Å, 4 Pd at 2.91 Å and 4 Ca at 3.29 Å", "Si": "1 Si at 2.34 Å, 2 Pd at 2.48 Å, 2 Zn at 2.48 Å and 4 Ca at 3.13 Å"}, "lowest_mixture_of_other_formulas": [{"formula": "CaPd2Si2", "space_group": "I4/mmm", "share_of_atoms": 0.467, "formation_energy_eV_per_atom": -0.815, "structure_is_from": "the Materials Project"}, {"formula": "Ca2Zn5Si3", "space_group": "P4mm", "share_of_atoms": 0.4, "formation_energy_eV_per_atom": -0.361, "structure_is_by_analogy": true}, {"formula": "Ca2PdSi3", "space_group": "P6/mmm", "share_of_atoms": 0.08, "formation_energy_eV_per_atom": -0.733, "structure_is_by_analogy": true}, {"formula": "Si", "share_of_atoms": 0.053}], "energy_above_that_mixture_meV_per_atom": -31}, "structure": {"cell": {"a": 4.109, "c": 10.266}, "sites": [["Ca", "2a", 0, 0, 0], ["Pd", "2c", 0, 0.5, 0.25], ["Zn", "2d", 0, 0.5, 0.75], ["Si", "4e", 0, 0, 0.3859]], "relaxed_in": "r²SCAN", "before_relaxation": {"source": "a calculated one from the Open Quantum Materials Database", "space_group": "I-4m2", "cell": {"a": 4.133, "c": 10.315}, "sites": [["Ca", "2a", 0, 0, 0], ["Pd", "2c", 0, 0.5, 0.25], ["Zn", "2d", 0, 0.5, 0.75], ["Si", "4e", 0, 0, 0.3865]]}}, "notes_on_the_results": {"notes": ["The formation energy is relative to fcc Ca, fcc Pd (ferromagnetic in r²SCAN, unlike the real metal; the moments lower it by about 10 meV per atom), hcp Zn and diamond Si.", "The relaxed crystal is itself among the listed phases, one from OQMD.", "No lower state came from starting with parallel or opposed spins."]}, "run_times": {"relaxation_and_ground_state": ["The learned potential PET-MAD, first guess at the structure, which DFT may not use (5 atoms): 8 s on 4 vCPUs (AMD EPYC).", "r²SCAN single point, 10 runs: from 6 s (5 atoms, 400 k-points, light settings) to 21 s (10 atoms, 200 k-points, spin-polarised, light settings) on 4 vCPUs (AMD EPYC), summing to 1.8 min.", "r²SCAN single point (10 atoms, 288 k-points, spin-polarised, light settings): 16 s on 16 vCPUs (AMD EPYC).", "r²SCAN relaxation, 2 runs (5 atoms, 5 steps): 13 s (512 k-points) and 18 s (972 k-points) on 4 vCPUs (AMD EPYC).", "r²SCAN single point with band energies (5 atoms, 512 k-points, bands at 210 k-points): 18 s on 4 vCPUs (AMD EPYC).", "Together these used 15 vCPU-minutes."]}}